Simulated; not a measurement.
{"formula": "Mg5Rh4Ga2", "space_group": "P-1", "property": "plasma frequency and Fermi velocity", "method": {"name": "r²SCAN", "program": "The DFT code and BoltzTraP2 26.3.1", "known_error": "In our tests on 28 metals, its plasma frequencies missed the measured ones by 13% in the median and were mostly too high, most of all in the magnets Fe and FeSn, at 1.7 and 2.6 times the measured."}, "notes": ["BoltzTraP2 interpolated the bands from 618 irreducible k-points. The sums over the Fermi surface are at 300 K, without spin–orbit coupling. The plasma frequency is Drude's, unscreened. All electrons are taken to have one mean free path λ, which isn't calculated. Correlations that make electrons heavier are left out."], "values": {"plasma_frequency_eV": 4.5, "rms_fermi_velocity_1e5_m_per_s": 7.05, "resistivity_times_mean_free_path_1e-16_ohm_m2": 17.8, "lowest_plasma_frequency_eV": 3.76, "highest_plasma_frequency_eV": 5.36, "resistivity_times_mean_free_path_along_best_axis_1e-16_ohm_m2": 13.2, "resistivity_times_mean_free_path_along_worst_axis_1e-16_ohm_m2": 25.7}, "structure": {"cell": {"a": 3.005, "b": 7.943, "c": 8.465, "alpha": 62.69, "beta": 80.84, "gamma": 83.02}, "sites": [["Mg", "1a", 0, 0, 0], ["Mg", "2i", 0.0613, 0.0445, 0.3167], ["Mg", "2i", 0.2804, 0.6477, 0.3374], ["Rh", "2i", 0.3988, 0.2548, 0.4428], ["Rh", "2i", 0.4507, 0.7075, 0.9765], ["Ga", "2i", 0.0578, 0.5604, 0.8174]], "relaxed_in": "r²SCAN", "starting_structure": "a calculated one from the Alexandria database"}, "ground_state": {"method": "r²SCAN", "program": "dft", "energy_above_hull_meV_per_atom": 38, "magnetic_order": "none"}, "notes_on_the_results": {"notes": ["The plasma frequency is 5.36 eV at 5° from [01−1], 4.22 at 10° from a and 3.76 at 7° from [1−1−1], with a root mean square of 4.50. On their own k-mesh, these sums have 0.25 states per eV and atom at the Fermi level.", "The resistivity times λ is 13.2 × 10⁻¹⁶ Ω m² at 5° from [01−1], 18.7 at 7° from a and 25.7 at 4° from [1−1−1], with a harmonic mean of 17.8."]}, "run_times": {"this_property": ["r²SCAN single point with band energies, 3 runs (11 atoms, 280 k-points): from 15 s (bands at 236 k-points) to 27 s (bands at 618 k-points) on 16 vCPUs (AMD EPYC), summing to 61 s.", "BoltzTraP2, band interpolation and Boltzmann transport, 2 runs (11 atoms, 6 bands): 5 s (236 irreducible k-points) and 6 s (618 irreducible k-points) on 4 vCPUs (AMD EPYC).", "Together these used 17 vCPU-minutes."]}}